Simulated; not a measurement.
{"formula": "BaPd4Si12", "space_group": "Im-3", "property": "electric field gradients and quadrupole couplings", "method": {"name": "r²SCAN", "program": "dft", "known_error": "In our tests on 74 crystals, 83 quadrupole couplings of various elements lay typically 10% from the measured ones, and within 25% four times in five, though small ones can be far off."}, "caution": "Some of these results are doubtful; see the notes after them.", "values": {"sites": null}, "structure": {"cell": {"a": 8.44}, "sites": [["Ba", "2a", 0, 0, 0], ["Pd", "8c", 0.25, 0.25, 0.25], ["Si", "24g", 0, 0.1491, 0.3608]], "relaxed_in": "r²SCAN", "starting_structure": "a guess, made by putting other elements into a known structure and scaling its cell"}, "ground_state": {"method": "r²SCAN", "program": "dft", "energy_above_hull_meV_per_atom": 187, "magnetic_order": "none"}, "notes_on_the_results": {"notes": ["The gradients are for atoms at rest. Vzz is the tensor's principal value of largest size, in 10²¹ V/m², and η its asymmetry. C_Q is the size of eQVzz/h, for ¹⁰⁵Pd, which has spin 5/2 and Q = +660 mb (Stone, IAEA, INDC(NDS)-0833, 2021). None is given as a value, since a gradient at Pd didn't settle.", "The gradient at Pd didn't settle, since its Vzz of about +0.56 changes by 0.23 on a coarser mesh of k-points.", "Vzz at other sites: Ba 0 by symmetry, Si −2.98.", "At another element's site that isn't called unsure, a coarser mesh of k-points may change the gradient by up to a quarter, or by 0.04 × 10²¹ V/m² where it is small."]}, "run_times": {"this_property": ["r²SCAN single point with electric field gradients (17 atoms, 9×9×9 k-mesh): 6 s on 16 vCPUs (AMD EPYC).", "r²SCAN single point with electric field gradients (17 atoms, 7×7×7 k-mesh): 10 s on 4 vCPUs (AMD EPYC).", "Together these used 2.3 vCPU-minutes."]}}